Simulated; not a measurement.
{"formula": "Y2OS2", "space_group": "P2_1/c", "property": "relaxed structure and formation energy", "method": {"name": "r²SCAN", "program": "dft", "known_error": "On compounds other than oxides and halides in our tests, it missed measured formation enthalpies by 0.06 eV per atom and volumes by 1.6% on average. Its competing phases and elements may have used any of our builds. Put on one zero, their energies agreed within 0.13 meV per atom in nine of ten, but about one magnetic run in fifty ended in another state."}, "notes": ["A learned potential took the relaxation's first steps, and DFT finished it. No distortion of lower symmetry was looked for, except any that an order of spins or orbitals brings, so the crystal may be unstable against one.", "The hull is built from a list of measured and predicted phases of these elements, in the same method. Most of those were relaxed by a learned potential and then loosely by DFT, which in a few left the potential's cell as it was.", "In our tests the cohesive energies of 22 transition metals missed by 0.4 eV per atom on average, and a compound carries its elements' errors in proportion.", "A label such as Y1 counts that element's sites, in the structure's order.", "The formation energy is relative to hcp Y (ferromagnetic in r²SCAN, unlike the real metal; the moments lower that metal by about 40 meV per Y atom), O₂ molecules and orthorhombic S₈.", "The gap in r²SCAN is typically 20 to 30% too narrow, by our tests."], "values": {"formation_energy_eV_per_atom": -2.951, "energy_above_hull_meV_per_atom": 11, "cohesive_energy_eV_per_atom": 6.35, "band_gap_eV": 2.95, "gap_is_direct": false, "least_direct_gap_eV": 3.04, "density_g_per_cm3": 4.43, "volume_Å3_per_atom": 19.32, "magnetic_order": "none", "dimensions_of_bonding": 3, "is_polar": false, "nearest_neighbours_Å": {"Y–O": 2.25, "Y–S": 2.74}, "neighbours": {"Y1": "3 O (2 at 2.25 and 1 at 2.29 Å) and 4 S at 2.78 to 3.17 Å [1 more S at 3.83 Å]", "Y2": "1 O at 2.25 Å and 6 S at 2.74 to 2.94 Å", "O": "4 Y (3 at 2.25 and 1 at 2.29 Å)", "S1": "5 Y at 2.78 to 3.17 Å", "S2": "5 Y at 2.74 to 2.95 Å"}, "shortest_distances_of_other_pairs_Å": {"Y–Y": 3.54}, "lowest_mixture_of_other_formulas": [{"formula": "Y2S3", "space_group": "Ia-3", "share_of_atoms": 0.5, "formation_energy_eV_per_atom": -2.408, "structure_is_by_analogy": true}, {"formula": "Y2O2S", "space_group": "P-3m1", "share_of_atoms": 0.5, "formation_energy_eV_per_atom": -3.516, "structure_is_from": "the Materials Project"}], "energy_above_that_mixture_meV_per_atom": 11}, "measured": ["Measured at 293 K: a = 8.255 Å, b = 6.885 Å, c = 6.853 Å and β = 99.63° (European Journal of Solid State and Inorganic Chemistry 29, 1015, 1992; COD 4030480). The relaxed volume is 0.6% larger. In the measured cell, the relaxed fractional coordinates put every atom within 0.02 Å of its measured place.", "Measured: volume 19.20 Å³/atom (293 K, diffraction)."], "structure": {"cell": {"a": 8.282, "b": 6.89, "c": 6.866, "beta": 99.48}, "sites": [["Y", "4e", 0.0757, 0.1444, 0.3217], ["Y", "4e", 0.3612, 0.5541, 0.2497], ["O", "4e", 0.1166, 0.0872, 0.6494], ["S", "4e", 0.1801, 0.6335, 0.5758], ["S", "4e", 0.4241, 0.2234, 0.4694]], "relaxed_in": "r²SCAN", "before_relaxation": {"source": "a measured one from the Crystallography Open Database", "space_group": "P2_1/c", "cell": {"a": 8.255, "b": 6.885, "c": 6.853, "beta": 99.63}, "sites": [["Y", "4e", 0.076, 0.1445, 0.3209], ["Y", "4e", 0.362, 0.5546, 0.2504], ["O", "4e", 0.1163, 0.0855, 0.6487], ["S", "4e", 0.1807, 0.6327, 0.575], ["S", "4e", 0.424, 0.2234, 0.4697]]}}, "notes_on_the_results": {"notes": ["Through its 3 O and 4 S, Y1 shares a face with 1 Y, edges with 8 Y, and corners with 6 Y. Through its 1 O and 6 S, Y2 shares a face with 1 Y, edges with 8 Y, and corners with 8 Y.", "The Y₂S₃ in the mixture lies 9 meV per atom below a measured form, which is in space group P2_1/m (COD 4030479).", "Another structure of this formula, one built by analogy in space group Pnma, lies 2 meV per atom above the crystal, which counts as a tie, and its volume is about 3% larger.", "The relaxed crystal is itself among the listed phases, one from the Materials Project, and the Materials Project or the COD lists a sample in its space group.", "No moments survive from a start with parallel spins.", "The band gap is indirect, from Γ to a point near k = (0.43, 0.34, 0). The least direct gap lies at Γ. Here k is in the reciprocal axes of the conventional cell."]}, "run_times": {"relaxation_and_ground_state": ["r²SCAN single point (20 atoms, 24 k-points, spin-polarised): 18 s on 4 vCPUs (AMD EPYC).", "r²SCAN single point (20 atoms, 112 k-points): 9 s on 16 vCPUs (AMD EPYC).", "r²SCAN relaxation (20 atoms, 24 k-points, 5 steps): 9 s on 16 vCPUs (AMD EPYC).", "r²SCAN single point with band energies, 2 runs (20 atoms, 24 k-points): 8 s (bands at 21 k-points) and 13 s (bands at 81 k-points) on 16 vCPUs (AMD EPYC).", "r²SCAN single point with band energies (20 atoms, 24 k-points, bands at 15 k-points): 14 s on 4 vCPUs (AMD EPYC).", "Together these used 13 vCPU-minutes."]}}